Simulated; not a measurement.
{"formula": "Sr2Sn2N", "space_group": "P2_1/m", "property": "Bader charges", "method": {"name": "r²SCAN+rVV10, with Bader's analysis of the density", "program": "our DFT code", "known_error": "In our tests on over 100 crystals, our DFT code's and VASP's mean charges of an element differed by 0.01 e in the median, and by about 0.3 e at most, in perchlorates, where our DFT code's match a calculation with all the electrons."}, "notes": ["Sites are numbered by element in the order of the structure's list, and are given only where an element's atoms differ by 0.05 e or more.", "A Bader charge is not an oxidation state: in a salt it's usually smaller, and in an alloy it also counts how the atoms share the space.", "Our own script averages the atoms' charges, and gives any maximum of the density on a bond between two like atoms of a non-metal or metalloid to those atoms.", "Electrons between the atoms, as in an electride, count as an atom's unless the density has a maximum there.", "The values leave out spin–orbit coupling."], "values": {"mean_charges_e": {"Sr": 1.4, "Sn": -0.52, "N": -1.76}, "charges_of_unlike_sites_e": {"Sn1": -0.13, "Sn2": -0.91}, "mean_basin_volumes_Å3": {"Sr": 20.5, "Sn": 37.2, "N": 20.8}}, "structure": {"cell": {"a": 7.206, "b": 4.281, "c": 9.405, "beta": 110.14}, "sites": [["Sr", "2e", 0.1845, 0.25, 0.4611], ["Sr", "2e", 0.2199, 0.25, 0.8567], ["Sn", "2e", 0.5181, 0.25, 0.2918], ["Sn", "2e", 0.7323, 0.25, 0.8385], ["N", "2e", 0.8243, 0.25, 0.3375]], "relaxed_in": "r²SCAN+rVV10", "starting_structure": "a calculated one from the Alexandria database"}, "ground_state": {"method": "r²SCAN+rVV10", "program": "our DFT code", "energy_above_hull_meV_per_atom": 89, "magnetic_order": "none"}, "run_times": {"this_property": ["Our DFT code, r²SCAN+rVV10 single point with Bader charges (10 atoms, 320 k-points): 16 s on 16 vCPUs (AMD EPYC)."]}}